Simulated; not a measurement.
{"formula": "Mo2PdPt3", "space_group": "Pmm2", "property": "electric field gradients and quadrupole couplings", "method": {"name": "r²SCAN", "program": "our DFT code", "known_error": "These runs use's own PAW data, which differ from the ground state's."}, "notes": ["The gradients are for atoms at rest. Vzz is the tensor's principal value of largest size. A coupling is the size of eQVzz/h, for the isotope's tabulated quadrupole moment Q (Stone, IAEA, INDC(NDS)-0833, 2021). A site's number counts its element's sites in the structure's order.", "Spin–orbit coupling is left out, which can move the gradients at and beside Pt. In our tests it moved some heavy elements' by next to nothing, and Bi's in Bi₂Se₃ by over half."], "caution": "Some of these results are doubtful; see the notes after them.", "structure": {"cell": {"a": 2.759, "b": 3.946, "c": 8.283}, "sites": [["Mo", "1a", 0, 0, 0], ["Mo", "1d", 0.5, 0.5, 0.4989], ["Pd", "1a", 0, 0, 0.6656], ["Pt", "1a", 0, 0, 0.3396], ["Pt", "1d", 0.5, 0.5, 0.1627], ["Pt", "1d", 0.5, 0.5, 0.8335]], "relaxed_in": "r²SCAN", "starting_structure": "a calculated one from the Open Quantum Materials Database"}, "values": {"sites": {"Mo1": {"Vzz_1e21_V_per_m2": 3.18, "asymmetry": 0.04, "isotope": "95Mo", "quadrupole_coupling_size_MHz": 1.69, "highest_NQR_line_MHz": 0.507}, "Mo2": {"Vzz_1e21_V_per_m2": 1.42, "asymmetry": 0.4, "isotope": "95Mo", "quadrupole_coupling_size_MHz": 0.758, "highest_NQR_line_MHz": 0.221}, "Pd": {"Vzz_1e21_V_per_m2": -3.07, "asymmetry": 0.49, "isotope": "105Pd", "quadrupole_coupling_size_MHz": 49.0, "highest_NQR_line_MHz": 14.1}, "Pt1": {"Vzz_1e21_V_per_m2": -3.76, "asymmetry": 0.72, "Vzz_axis": "along a (towards a neighbouring Pt)"}, "Pt2": {"Vzz_1e21_V_per_m2": 3.17, "asymmetry": 0.91, "Vzz_axis": "along b"}, "Pt3": {"Vzz_1e21_V_per_m2": -4.26, "asymmetry": 0.44, "Vzz_axis": "along a (towards a neighbouring Pt)"}}}, "ground_state": {"method": "r²SCAN", "program": "our DFT code", "energy_above_hull_meV_per_atom": 0, "magnetic_order": "none"}, "notes_on_the_results": {"notes": ["By Löwdin's projections in our DFT code, Pt1's d orbitals hold 8.86 electrons, and dxy + dx²−y² − (dxz + dyz)/2 − dz² is −0.06, with z along the axis of Vzz; Pt2's d orbitals hold 8.87 electrons, and dxy + dx²−y² − (dxz + dyz)/2 − dz² is +0.01, with z along the axis of Vzz; Pt3's d orbitals hold 8.88 electrons, and dxy + dx²−y² − (dxz + dyz)/2 − dz² is −0.05, with z along the axis of Vzz. These counts move charge from anions to cations, so they compare only between sites with like neighbours, and to about 0.03 electron. A positive imbalance makes Vzz more positive, but uneven p orbitals, which aren't counted, often outweigh it.", "The gradient at Pd, Pt1, Pt2 and Pt3 is what is left of large parts that cancel. In our repeats of gradients over 0.3 × 10²¹ V/m² that passed our other checks, our DFT code's and VASP's sizes differed by over a quarter at 3 of 36 sites of Pd.", "At Mo1, Mo2 and Pd, a coarser mesh of k-points may change the gradient by up to a quarter, or by 0.04 × 10²¹ V/m² where it is small.", "We haven't compared a gradient at Pt1, Pt2 and Pt3 with measurement, so the known error doesn't cover it.", "Where the asymmetry is near 1, Vzz's sign and axis say little."]}, "run_times": {"this_property": ["Our DFT code, r²SCAN single point with electric field gradients (6 atoms, 4,116 k-points): 1.8 min on 4 vCPUs (Intel Xeon).", "Our DFT code, r²SCAN single point with electric field gradients on a coarser k-mesh as a check (6 atoms, 2,040 k-points): 67 s on 4 vCPUs (Intel Xeon).", "Our DFT code, r²SCAN single point (6 atoms, 936 k-points): 25 s on 4 vCPUs (AMD EPYC).", "Together these used 13 vCPU-minutes."]}}